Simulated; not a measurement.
{"formula": "LiAl(NH2)4", "space_group": "P2_1/c", "property": "one free layer's structure and bands, and the energy to peel it off the crystal", "method": {"name": "r²SCAN+rVV10, with HSE06 for the gap that is marked so", "program": "dft", "known_error": "In our tests its exfoliation energies lay within the wide scatter of measurements for three crystals and 35% under the one measurement for a fourth, the gaps of 11 monolayers were on average a fifth narrower than tunnelling spectra give on a substrate (which itself narrows them), and the ionisation energies of three dichalcogenides were within 0.15 eV of the usual values on a substrate, so that with the narrow gaps their affinities came out 0.4 to 0.6 eV too large, while wide-gap BN's ionisation energy was 1.5 eV too small. Those tests were all without HSE06."}, "notes": ["The layers touch through hydrogen atoms and may be held by hydrogen bonds, which hold none of the crystals in our tests.", "The layer's values leave out spin–orbit coupling.", "The shortest contact between the crystal's layers is H–H.", "The layer was relaxed with about 14 Å of vacuum between its images, keeping its symmetry, and wasn't tested for distortions or unstable vibrations. Its cell is converged to about 0.3% by its stress, with any steps made between relaxations in fixed cells.", "The space group and the ground state are the bulk crystal's, as are the sizes of the errors in the later notes, though their warnings about the method hold for the layer too.", "The remaining notes are on the crystal's structure and ground state.", "The gap in r²SCAN+rVV10 is typically 20 to 30% too narrow, by our tests."], "caution": "Some of these results are doubtful; see the notes after them.", "structure": {"free_layer": {"layer_group_in_its_standard_setting": "p2_1/b11", "cell": {"a": 6.889, "b": 11.998, "gamma": 90.0}, "columns": ["element", "x", "y", "height_Å"], "atoms": [["Li", 0.5421, 0.1583, -0.622], ["Li", 0.9579, 0.6583, -0.622], ["Li", 0.0421, 0.3417, 0.622], ["Li", 0.4579, 0.8417, 0.622], ["Al", 0.7354, 0.4117, -0.862], ["Al", 0.7646, 0.9117, -0.862], ["Al", 0.2354, 0.0883, 0.862], ["Al", 0.2646, 0.5883, 0.862], ["N", 0.5328, 0.8485, -1.468], ["N", 0.9672, 0.3485, -1.468], ["N", 0.5309, 0.3199, -1.382], ["N", 0.9691, 0.8199, -1.382], ["N", 0.7344, 0.5622, -1.337], ["N", 0.7656, 0.0622, -1.337], ["N", 0.242, 0.5946, -0.989], ["N", 0.258, 0.0946, -0.989], ["N", 0.742, 0.9053, 0.989], ["N", 0.758, 0.4054, 0.989], ["N", 0.2344, 0.9378, 1.337], ["N", 0.2656, 0.4378, 1.337], ["N", 0.0309, 0.1801, 1.382], ["N", 0.4691, 0.6801, 1.382], ["N", 0.0328, 0.6515, 1.468], ["N", 0.4672, 0.1515, 1.468], ["H", 0.5143, 0.3086, -2.382], ["H", 0.9857, 0.8086, -2.382], ["H", 0.7421, 0.0738, -2.331], ["H", 0.7579, 0.5738, -2.331], ["H", 0.053, 0.3993, -2.02], ["H", 0.447, 0.8993, -2.02], ["H", 0.5471, 0.7769, -1.997], ["H", 0.9529, 0.2769, -1.997], ["H", 0.221, 0.0269, -1.535], ["H", 0.279, 0.5269, -1.535], ["H", 0.2007, 0.1618, -1.462], ["H", 0.2993, 0.6618, -1.462], ["H", 0.6025, 0.5975, -1.161], ["H", 0.8975, 0.0975, -1.161], ["H", 0.1028, 0.8418, -1.04], ["H", 0.3972, 0.3418, -1.04], ["H", 0.6028, 0.6582, 1.04], ["H", 0.8972, 0.1582, 1.04], ["H", 0.1025, 0.9025, 1.161], ["H", 0.3975, 0.4025, 1.161], ["H", 0.7007, 0.3382, 1.462], ["H", 0.7993, 0.8382, 1.462], ["H", 0.721, 0.4731, 1.535], ["H", 0.779, 0.9731, 1.535], ["H", 0.0471, 0.7231, 1.997], ["H", 0.4529, 0.2231, 1.997], ["H", 0.553, 0.1007, 2.02], ["H", 0.947, 0.6007, 2.02], ["H", 0.2421, 0.4262, 2.331], ["H", 0.2579, 0.9262, 2.331], ["H", 0.0143, 0.1914, 2.382], ["H", 0.4857, 0.6914, 2.382]], "relaxed_in": "r²SCAN+rVV10"}, "bulk_crystal": {"cell": {"a": 7.173, "b": 7.07, "c": 11.601, "beta": 126.99}, "sites": [["Li", "4e", 0.1507, 0.0384, 0.3772], ["Al", "4e", 0.3631, 0.7373, 0.3569], ["N", "4e", 0.2063, 0.5404, 0.2252], ["N", "4e", 0.2578, 0.7409, 0.969], ["N", "4e", 0.2618, 0.5381, 0.75], ["N", "4e", 0.3113, 0.2382, 0.017], ["H", "4e", 0.1023, 0.6953, 0.4274], ["H", "4e", 0.1421, 0.5592, 0.6422], ["H", "4e", 0.2088, 0.5474, 0.1385], ["H", "4e", 0.2368, 0.2498, 0.5686], ["H", "4e", 0.2461, 0.115, 0.9605], ["H", "4e", 0.2525, 0.0942, 0.7633], ["H", "4e", 0.3657, 0.7203, 0.5742], ["H", "4e", 0.3913, 0.038, 0.2605]], "relaxed_in": "r²SCAN+rVV10", "starting_structure": "a calculated one from the Open Quantum Materials Database"}}, "values": {"exfoliation_energy_meV_per_Å2": 15.3, "exfoliation_energy_meV_per_atom": 23, "layer_band_gap_eV": 4.1, "layer_gap_is_direct": true, "layer_valence_top_at": "Γ", "layer_conduction_bottom_at": "Γ", "layer_band_gap_hse06_eV": 4.78, "layer_ionisation_energy_eV": 5.1, "layer_electron_affinity_eV": 1.0, "layer_magnetic_order": "none", "layer_thickness_between_outermost_nuclei_Å": 4.76, "layer_strain_when_freed_percent": {"least": -2.6, "greatest": 1.4}, "layer_spacing_in_the_crystal_Å": 5.62, "shortest_contact_between_layers_Å": 2.3}, "ground_state": {"method": "r²SCAN+rVV10", "program": "dft", "energy_above_hull_meV_per_atom": 0, "magnetic_order": "none"}, "notes_on_the_results": {"notes": ["Where the edges lie is less sure than the gap, since other valleys may come close.", "In HSE06, by the DFT code, at the same positions and without spin–orbit coupling, the layer's gap is 4.78 eV, direct or nearly so. The crystal's gap in HSE06 is 5.01 eV.", "The lowest empty level lies so near the vacuum's that it may be a diffuse state, which spreads out from the layer's faces. Its depth, and so the gap and the affinity, can depend much on the functional.", "The remaining notes are on the crystal's structure and ground state.", "Learned potentials relaxed some other structures of this formula and put them higher, and DFT didn't calculate them, so one may still be lower."]}, "run_times": {"this_property": ["r²SCAN+rVV10 single point, 10 runs (56 atoms): from 7 s to 17 s (both of those: 40 k-points) on 16 vCPUs (AMD EPYC), summing to 1.8 min.", "r²SCAN+rVV10 relaxation in a fixed cell, 7 runs (56 atoms): from 15 s (40 k-points, 7 steps) to 25 s (8 k-points, cell with vacuum, 6 steps) on 16 vCPUs, summing to 2.4 min.", "r²SCAN+rVV10 single point with band energies, 2 runs (56 atoms, 8 k-points, cell with vacuum): 26 s (bands at 32 k-points) and 27 s (bands at 12 k-points) on 16 vCPUs.", "HSE06 single point with band energies (56 atoms, 4 k-points, bands at 1 k-point, cell with vacuum): 23 s on 32 vCPUs (AMD EPYC).", "HSE06 single point (56 atoms, 12 k-points): 14 s on 16 vCPUs (AMD EPYC).", "Together these used 97 vCPU-minutes."]}}